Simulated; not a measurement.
{"formula": "C18H30CdN4O6S2", "space_group": "P-1", "property": "surface energy and band edges", "of": {"face": "(0 0 1)", "termination": "H, with 2 H at 0.63 Å, OH at 0.81 Å, H at 0.94 Å and C2H2 at 1.14 Å beneath it as cut"}, "method": {"name": "r²SCAN+rVV10 on a slab, with HSE06 for the band edges that are marked so", "program": "dft", "known_error": "In our tests on ten faces, ionisation energies were on average 0.4 eV off in HSE06 and 0.8 in r²SCAN, and up to 1.1 and 1.7 too low (MgO), and seven faces' affinities 0.3 and 0.4 eV off on average, and up to 0.9 and 1.2; the surface energy is untested."}, "notes": ["Layers, chains or molecules can stay where the learned potential left them, with forces under the limit, so the outer atoms' moves are unsure.", "The cut breaks no bond between nearest neighbours.", "The slab is bare and stoichiometric. A learned potential (PET-OMat) chose its cut and starting positions, from which r²SCAN+rVV10 relaxed it, with its middle held. A reconstruction may have been missed.", "The remaining notes are on the crystal's structure and ground state.", "The gap in r²SCAN+rVV10 is typically 20 to 30% too narrow, by our tests."], "structure": {"cell": {"a": 8.255, "b": 8.385, "c": 8.432, "alpha": 88.03, "beta": 67.4, "gamma": 91.34}, "sites": [["N", "2i", 0.1271, 0.8856, 0.7283], ["N", "2i", 0.2277, 0.188, 0.8467], ["H", "2i", 0.0316, 0.6474, 0.7632], ["H", "2i", 0.0555, 0.9066, 0.6551], ["H", "2i", 0.0727, 0.3811, 0.8456], ["H", "2i", 0.1743, 0.3909, 0.9963], ["H", "2i", 0.1411, 0.5106, 0.4102], ["H", "2i", 0.1727, 0.1919, 0.6262], ["H", "2i", 0.2471, 0.6771, 0.6061], ["H", "2i", 0.2088, 0.6863, 0.8287], ["H", "2i", 0.2382, 0.2321, 0.3515], ["H", "2i", 0.301, 0.4319, 0.7747], ["H", "2i", 0.3324, 0.1629, 0.8781], ["H", "2i", 0.3518, 0.9493, 0.5058], ["H", "2i", 0.3863, 0.9296, 0.7009], ["H", "2i", 0.3998, 0.2158, 0.5846], ["H", "2i", 0.4825, 0.1742, 0.0874], ["Cd", "1a", 0, 0, 0], ["C", "2i", 0.1556, 0.714, 0.7314], ["C", "2i", 0.1923, 0.3577, 0.8672], ["C", "2i", 0.2486, 0.4855, 0.2917], ["C", "2i", 0.2771, 0.1508, 0.6653], ["C", "2i", 0.2971, 0.9736, 0.6426], ["C", "2i", 0.305, 0.3285, 0.2586], ["C", "2i", 0.3289, 0.6084, 0.173], ["C", "2i", 0.4422, 0.296, 0.1095], ["C", "2i", 0.4711, 0.5802, 0.0154], ["O", "2i", 0.1042, 0.7937, 0.3854], ["O", "2i", 0.1987, 0.8518, 0.0764], ["O", "2i", 0.4006, 0.9031, 0.218], ["S", "2i", 0.2513, 0.8056, 0.2195]], "relaxed_in": "r²SCAN+rVV10", "starting_structure": "a measured one from the Crystallography Open Database", "slab": {"atoms": 183, "thickness_A": 23.3, "surface_cell": {"a": 8.26, "b": 8.38, "gamma": 91.3}}}, "values": {"surface_energy_J_per_m2": 0.12, "ionisation_energy_eV": 5.49, "electron_affinity_eV": 2.59, "ionisation_energy_hse06_eV": 6.17, "electron_affinity_hse06_eV": 2.26, "gap_at_face_eV": 2.91, "tensile_surface_stress_averaged_over_directions_N_per_m": 0.1, "outer_atoms_move_out_from_slab_middle_A": {"H": 0.01}}, "ground_state": {"method": "r²SCAN+rVV10", "program": "dft", "energy_above_hull_meV_per_atom": 168, "magnetic_order": "none"}, "notes_on_the_results": {"notes": ["The remaining notes are on the crystal's structure and ground state.", "Its volume ends 5% smaller than in the measured structure from which it began. The calculation leaves out thermal and zero-point expansion."]}, "run_times": {"this_property": ["The learned potential PET-OMat, first guess at the structure, which DFT may not use (61 atoms): 32 s on 4 vCPUs (Intel Xeon).", "The learned potential PET-OMat, screening and relaxations of candidate slabs, 4 runs: from 6.3 min (at most 128 atoms, 1 face) to 18 min (at most 128 atoms, 10 faces) on 16 vCPUs (AMD EPYC), summing to 42 min.", "r²SCAN+rVV10 relaxation in a fixed cell, 6 runs (4 k-points, cell with vacuum): from 22 s (122 atoms, 9 steps) to 1.9 min (183 atoms, 8 steps) on 16 vCPUs, summing to 7.7 min.", "r²SCAN+rVV10 single point, 12 runs: from 11 s (61 atoms, 30 k-points) to 71 s (183 atoms, 6 k-points, cell with vacuum) on 16 vCPUs, summing to 5.9 min.", "r²SCAN+rVV10 single point with band energies, 4 runs: from 18 s (61 atoms, 3×3×3 k-mesh, bands at 1 k-point) to 2.7 min (183 atoms, 9 k-points, bands at 20 k-points, cell with vacuum) on 16 vCPUs (Intel Xeon), summing to 7.8 min.", "HSE06 single point with band energies (61 atoms, 3×3×3 k-mesh, bands at 4 k-points): 45 s on 32 vCPUs (Intel Xeon).", "HSE06 single point, 3 runs (122 atoms, 4 k-points, cell with vacuum): 55 s to 3.7 min each on 16 vCPUs, summing to 6.9 min.", "Together these used 19 vCPU-hours.", "These runs were for 3 cuts of its faces together."]}}